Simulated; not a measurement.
{"formula": "PbInBr3", "space_group": "P2_1/m", "property": "phonon spectrum", "method": {"name": "harmonic phonons by finite displacements in r²SCAN+rVV10", "program": "The DFT code for the forces and phonopy 4.13 for the interpolation, with our own scripts for the force constants and sums", "known_error": "In our tests of r²SCAN on insulators without moments, the highest optical frequency at Γ, without any longitudinal shift, was typically 1.3% from the measured one (91 crystals) and the entropy at 298 K 1.2% (62), with nine in ten within about 6 and 4%, but one soft polar mode was 30% too low."}, "notes": ["The force constants are from frozen waves at 8 distinct wavevectors, on a superlattice that is at least 8 Å across.", "The LO–TO splitting is from Born charges and ε∞ found by perturbation theory with r²SCAN.", "The optical frequencies at Γ are without the shift of the longitudinal modes.", "On a superlattice under 10 Å across the displacements may be off by 5% or more, since it has few of the long waves on which they rest.", "The sums over the modes are given whether or not the crystal survives to each temperature, and leave out anharmonicity and thermal expansion.", "An instability between the calculated wavevectors could be missed, as could a weak one to a uniform strain.", "The Debye temperature is that of a Debye spectrum with the same mean frequency, and can lie far from the usual one, which rests on the sound waves.", "The dispersion's lines are in the reciprocal axes of the conventional cell, and run from Γ up to the wave that doubles the primitive cell. A point with * is interpolated, which is least sure for the lowest branches, and can make a real mode imaginary. At ζ = 0 the longitudinal modes have their shift for that direction. On a superlattice under 10 Å across, a low mode with * can be off by half or more, as one was in our test of HfVGe.", "Wavevectors q are in the reciprocal axes of the conventional cell.", "The vibrations are calculated without spin–orbit coupling, which can shift them with such heavy atoms.", "The remaining notes are on the crystal's structure and ground state.", "Without spin–orbit coupling, the gap in r²SCAN+rVV10 of a halide of Tl or Pb is typically about 10% too narrow.", "With spin–orbit coupling a gap in r²SCAN+rVV10 is usually too narrow, so it needn't be nearer the real one than the gap without."], "caution": "The crystal's structure or ground state is in some doubt; see the notes after the results.", "values": {"has_imaginary_modes": false, "highest_frequency_cm-1": 160, "optical_frequencies_at_gamma_cm-1": [25, 28, 30, 34, 34, 38, 42, 51, 53, 57, 62, 63, 63, 63, 65, 67, 72, 85, 87, 102, 103, 109, 109, 114, 118, 128, 141], "highest_longitudinal_frequency_at_gamma_cm-1": 160, "frequencies_at_zone_boundary_cm-1": {"q = (1/2, 0, 1/2)": [14, 22, 24, 26, 28, 31, 32, 36, 43, 44, 47, 49, 54, 62, 65, 65, 66, 67, 69, 72, 81, 100, 100, 103, 106, 109, 114, 128, 147, 147], "q = (0, 0, 1/2)": [16, 19, 20, 22, 29, 31, 32, 33, 40, 43, 45, 52, 58, 62, 62, 65, 68, 70, 70, 74, 76, 100, 102, 103, 107, 109, 122, 131, 133, 156], "q = (1/2, 0, 0)": [17, 22, 22, 26, 31, 31, 32, 32, 35, 38, 48, 53, 59, 62, 64, 66, 69, 71, 71, 72, 81, 96, 100, 102, 109, 114, 120, 126, 137, 148], "q = (0, 1/2, 1/2)": [18, 18, 30, 30, 34, 34, 43, 43, 48, 48, 49, 49, 52, 52, 65, 65, 68, 68, 76, 76, 78, 78, 100, 100, 107, 107, 118, 118, 128, 128], "q = (1/2, 1/2, 0)": [23, 23, 30, 30, 34, 34, 45, 45, 48, 48, 54, 54, 55, 55, 68, 68, 69, 69, 76, 76, 77, 77, 98, 98, 106, 106, 115, 115, 129, 129], "q = (0, 1/2, 0)": [25, 25, 29, 29, 32, 32, 38, 38, 47, 47, 54, 54, 57, 57, 62, 62, 68, 68, 74, 74, 79, 79, 99, 99, 108, 108, 111, 111, 133, 133], "q = (1/2, 1/2, 1/2)": [25, 25, 27, 27, 34, 34, 44, 44, 46, 46, 50, 50, 58, 58, 61, 61, 64, 64, 81, 81, 83, 83, 98, 98, 104, 104, 119, 119, 127, 127]}, "dispersion_cm-1": {"(ζ, 0, 0)": {"ζ = 0": [0, 0, 0, 25, 28, 30, 34, 35, 38, 42, 51, 53, 62, 63, 63, 63, 65, 67, 72, 82, 85, 93, 102, 103, 109, 114, 116, 124, 141, 145], "ζ = 1/4*": [10, 14, 18, 26, 27, 30, 32, 33, 37, 42, 50, 53, 60, 62, 64, 65, 66, 68, 72, 79, 81, 95, 101, 103, 109, 114, 118, 125, 139, 147], "ζ = 1/2": [17, 22, 22, 26, 31, 31, 32, 32, 35, 38, 48, 53, 59, 62, 64, 66, 69, 71, 71, 72, 81, 96, 100, 102, 109, 114, 120, 126, 137, 148]}, "(0, ζ, 0)": {"ζ = 0": [0, 0, 0, 25, 29, 30, 34, 35, 38, 41, 51, 53, 57, 63, 63, 63, 65, 65, 72, 85, 87, 100, 103, 109, 109, 114, 118, 128, 141, 141], "ζ = 1/4*": [15, 26, 28, 35, 36, 37, 43, 45, 48, 50, 53, 53, 57, 59, 61, 62, 71, 73, 76, 78, 84, 84, 98, 98, 105, 109, 109, 126, 128, 141], "ζ = 1/2": [25, 25, 29, 29, 32, 32, 38, 38, 47, 47, 54, 54, 57, 57, 62, 62, 68, 68, 74, 74, 79, 79, 99, 99, 108, 108, 111, 111, 133, 133]}, "(0, 0, ζ)": {"ζ = 0": [0, 0, 0, 25, 28, 30, 34, 35, 39, 48, 51, 53, 62, 63, 63, 63, 64, 67, 71, 72, 85, 97, 102, 103, 109, 113, 114, 120, 141, 159], "ζ = 1/4*": [9, 11, 20, 25, 25, 31, 31, 34, 38, 45, 48, 53, 61, 62, 63, 65, 67, 68, 72, 73, 79, 99, 102, 104, 108, 109, 121, 123, 138, 158], "ζ = 1/2": [16, 19, 20, 22, 29, 31, 32, 33, 40, 43, 45, 52, 58, 62, 62, 65, 68, 70, 70, 74, 76, 100, 102, 103, 107, 109, 122, 131, 133, 156]}}, "density_of_states": {"bin_width_cm-1": 10, "percent_of_modes": [0, 3, 8, 13, 11, 11, 12, 10, 4, 5, 9, 5, 4, 3, 1, 0]}, "mean_frequency_cm-1": 69, "mean_frequency_by_element_cm-1": {"Pb": 61, "In": 49, "Br": 78}, "debye_temperature_of_the_mean_frequency_K": 132, "widest_gap_cm-1": 0, "zero_point_energy_meV_per_atom": 12.8, "vibrational_free_energy_meV_per_atom": {"50 K": 10, "100 K": -2, "200 K": -43, "298 K": -95, "600 K": -300, "1000 K": -632}, "vibrational_entropy_J_per_K_mol_atoms": {"50 K": 15.4, "100 K": 29.7, "200 K": 46.1, "298 K": 55.9, "600 K": 73.2, "1000 K": 85.9}, "isochoric_heat_capacity_J_per_K_mol_atoms": {"50 K": 17.9, "100 K": 22.7, "200 K": 24.3, "298 K": 24.7, "600 K": 24.9, "1000 K": 24.9}, "isochoric_specific_heat_at_298_K_J_per_g_K": 0.22, "mean_on_site_force_constant_N_per_m": {"Pb": 60, "In": 19, "Br": 34}, "rms_displacement_along_one_axis_at_298_K_Å": {"Pb": 0.165, "In": 0.219, "Br": 0.188}, "rms_displacement_along_one_axis_at_0_K_Å": {"Pb": 0.044, "In": 0.06, "Br": 0.059}, "rms_displacement_by_axis_at_298_K_Å": {"Pb": {"a": 0.158, "b": 0.136, "c": 0.196}, "In": {"a": 0.207, "b": 0.205, "c": 0.245}, "Br": {"a": 0.193, "b": 0.171, "c": 0.196}}}, "structure": {"cell": {"a": 8.664, "b": 4.417, "c": 9.234, "beta": 95.36}, "sites": [["Pb", "2e", 0.1619, 0.25, 0.1583], ["In", "2e", 0.6296, 0.25, 0.3017], ["Br", "2e", 0.087, 0.25, 0.8188], ["Br", "2e", 0.3021, 0.25, 0.4586], ["Br", "2e", 0.618, 0.25, 0.8892]], "relaxed_in": "r²SCAN+rVV10", "starting_structure": "a calculated one from the Alexandria database"}, "ground_state": {"method": "r²SCAN+rVV10", "program": "dft", "energy_above_hull_meV_per_atom": 47, "magnetic_order": "none"}, "notes_on_the_results": {"notes": ["The zone's boundary is listed only where a wave doubles the cell. The softest mode there has 43% of its kinetic energy on Br, 38% on Pb and 18% on In. Br moves furthest.", "The spectrum has no gap wider than 6 cm⁻¹.", "The remaining notes are on the crystal's structure and ground state.", "Another structure of this formula, one built by analogy with a form of PbInCl₃, in space group Cmcm, lies 21 meV per atom below the crystal."]}, "run_times": {"this_property": ["r²SCAN+rVV10 single point (10 atoms, 96 k-points): 34 s on 4 vCPUs (Intel Xeon).", "r²SCAN+rVV10 single point, 82 runs: from 5 s (10 atoms, 96 k-points) to 55 s (20 atoms, 48 k-points) on 16 vCPUs, summing to 30 min.", "r²SCAN DFPT permittivity and Born charges with their ground state (10 atoms, 48 k-points, further k-points of its own for the field's response): 21 s on 16 vCPUs (Intel Xeon).", "phonopy, phonon spectrum and thermal properties from given force constants (10 atoms): 3 s on 4 vCPUs (AMD EPYC).", "phonopy, phonon density of states from given force constants (10 atoms): 2 s on 4 vCPUs (AMD EPYC).", "phonopy, phonon dispersion from given force constants (10 atoms): 2 s on 4 vCPUs (AMD EPYC).", "Together these used 8.1 vCPU-hours."]}}